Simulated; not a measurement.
{"formula": "Cr4Si2O7Cl2", "space_group": "Pc", "property": "magnetic ground state among collinear orders", "method": {"name": "r²SCAN+U (U = 1 eV on Cr)", "program": "dft", "known_error": "On oxides and halides with a U in our tests, it told rightly whether a magnet has a net moment or is an antiferromagnet in 158 of 184, missed measured ordered moments by 0.3 μB on average, and gave an order to 10 of 11 that really have none. Its competing phases and elements may have used any of our builds. Put on one zero, their energies agreed within 0.13 meV per atom in nine of ten, but about one magnetic run in fifty ended in another state."}, "notes": ["The moments are spins alone, and a site's is that within a sphere whose radius is about 0.4 of its atom's shortest bond.", "A label such as Cr1 counts that element's sites, in the structure's order.", "In our tests on oxides, the gap in r²SCAN with a U missed measured ones by 0.5 eV on average, and was about as often too wide as too narrow."], "caution": "Some of these results are doubtful; see the notes after them.", "structure": {"cell": {"a": 6.451, "b": 12.751, "c": 10.4, "beta": 92.67}, "sites": [["Cr", "2a", 0, 0.0364, 0], ["Cr", "2a", 0.0044, 0.2833, 0.4761], ["Cr", "2a", 0.3013, 0.0984, 0.3016], ["Cr", "2a", 0.3829, 0.13, 0.8031], ["Cr", "2a", 0.3477, 0.3591, 0.2814], ["Cr", "2a", 0.4056, 0.3723, 0.7859], ["Cr", "2a", 0.7275, 0.2322, 0.9733], ["Cr", "2a", 0.7399, 0.4591, 0.5887], ["Si", "2a", 0.2346, 0.2589, 0.0458], ["Si", "2a", 0.2463, 0.4951, 0.5275], ["Si", "2a", 0.511, 0.0037, 0.5454], ["Si", "2a", 0.5121, 0.2423, 0.536], ["O", "2a", 0.0289, 0.1962, -0.0014], ["O", "2a", 0.0391, 0.4285, 0.5493], ["O", "2a", 0.2051, 0.3839, 0.0787], ["O", "2a", 0.3063, 0.0246, 0.9457], ["O", "2a", 0.3123, 0.2759, 0.4422], ["O", "2a", 0.3193, 0.4966, 0.3801], ["O", "2a", 0.3313, 0.2185, 0.1835], ["O", "2a", 0.4059, 0.2539, 0.9331], ["O", "2a", 0.4555, -0.0044, 0.1945], ["O", "2a", 0.4344, 0.4546, 0.6244], ["O", "2a", 0.4536, 0.2425, 0.6848], ["O", "2a", 0.5621, 0.1214, 0.4957], ["O", "2a", 0.6975, 0.0751, 0.0134], ["O", "2a", 0.7089, 0.3148, 0.5084], ["Cl", "2a", 0.0081, 0.1118, 0.6647], ["Cl", "2a", 0.7386, 0.3669, 0.1847], ["Cl", "2a", 0.8107, 0.3864, 0.8536], ["Cl", "2a", 0.94, 0.1294, 0.3405]], "relaxed_in": "r²SCAN+U (U = 1 eV on Cr)", "starting_structure": "a calculated one from the Materials Project"}, "values": {"magnetic_order": "ferrimagnetic", "kind_of_order_is_decided_in_this_method": true, "net_moment_μB_per_formula_unit": 0.0, "site_moments_μB": {"Cr1": 3.11, "Cr2": 3.04, "Cr3": -3.05, "Cr4": 2.99, "Cr5": -3.08, "Cr6": 3.04, "Cr7": -3.06, "Cr8": -3.09, "Cl1": 0.05}, "list_of_orders": [{"order": "spins opposed in all of the Cr3–Cr4 pairs at 2.96 Å, all of the Cr1–Cr7 pairs at 3.06 Å, all of the Cr2–Cr8 pairs at 3.08 Å, all of the Cr1–Cr3 pairs at 3.37 Å, none of the Cr5–Cr6 pairs at 3.45 Å and none of the Cr7–Cr8 pairs at 4.94 Å", "energy_meV_per_magnetic_atom": -39}, {"order": "the ground state's order (spins opposed in all of the Cr3–Cr4 pairs at 2.96 Å, all of the Cr1–Cr7 pairs at 3.06 Å, all of the Cr2–Cr8 pairs at 3.08 Å, all of the Cr1–Cr3 pairs at 3.37 Å, all of the Cr5–Cr6 pairs at 3.45 Å and none of the Cr7–Cr8 pairs at 4.94 Å)", "energy_meV_per_magnetic_atom": -39}, {"order": "spins opposed in all of the Cr3–Cr4 pairs at 2.96 Å, all of the Cr1–Cr7 pairs at 3.06 Å, all of the Cr2–Cr8 pairs at 3.08 Å, none of the Cr1–Cr3 pairs at 3.37 Å, all of the Cr5–Cr6 pairs at 3.45 Å and none of the Cr7–Cr8 pairs at 4.94 Å", "energy_meV_per_magnetic_atom": -38}, {"order": "parallel spins", "energy_meV_per_magnetic_atom": 0}]}, "ground_state": {"method": "r²SCAN+U", "program": "dft", "energy_above_hull_meV_per_atom": 53}, "notes_on_the_results": {"notes": ["By their coarse meshes of k-points, the list's energies can be several meV off.", "The lowest calculated mixture of competing phases rests on the fitted energy of Cr, with which that metal's compounds are usually off by 0.1 eV for each of its atoms, and seldom by over 0.3. Alloys and other metal-rich compounds of Cr are left out in r²SCAN+U, and one of them might lower the mixture.", "Spins are opposed in all of the Cr3–Cr4 pairs at 2.96 Å and in all of the Cr1–Cr7 pairs at 3.06 Å.", "No state is clearly lower than this one, of those found from 77 collinear starts. The list's distances and energies, per Cr, are from rougher runs with fewer k-points, on one structure close to the final one. With the two compared states relaxed and with the full k-points, this state lies 27 meV per Cr below parallel spins. The list leaves out further states, from −38 up.", "The electrons with a U may settle in several states, and this is the lowest that a search found in this cell."]}}